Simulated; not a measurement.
{"formula": "C14H16CuN2O6", "space_group": "P2_1/c", "property": "electric field gradients and quadrupole couplings", "method": {"name": "r²SCAN+rVV10", "program": "dft", "known_error": "In our tests on 74 crystals, none a known magnet or with a U, 83 quadrupole couplings lay typically 10% from the measured ones, but small ones can be far off, and in four salts with nearly degenerate d orbitals Fe's Mössbauer splittings were mostly 1.6 to 3 times too large."}, "notes": ["The gradients are for atoms at rest. Vzz is the tensor's principal value of largest size. A coupling is the size of eQVzz/h, for the isotope's tabulated quadrupole moment Q (Stone, IAEA, INDC(NDS)-0833, 2021). A site's number counts its element's sites in the structure's order.", "The gradients are those of the magnetic state, whose order, uneven filling of the orbitals or slight distortion can give a site a gradient or an asymmetry that the structure's symmetry forbids. Where it makes a site's atoms differ, the largest is given. An NQR line leaves out the hyperfine field of that order, which would split it.", "Our tests had no ²H, and no ¹⁴N in a molecule. Where water or a CH₃, NH₃ or NH₄ group turns, a measured coupling is an average, and can be far smaller.", "The remaining notes are on the crystal's structure and ground state.", "r²SCAN binds monovalent Cu in oxides too weakly against divalent Cu and the metal, by about 0.1 eV for each Cu atom in our test against measurement. So it makes Cu₂O unstable against CuO and Cu, though the real one is stable.", "Without a U, the gap in r²SCAN+rVV10 of a compound with moments on an open d shell can be several times too narrow.", "r²SCAN+rVV10 can choose the wrong magnetic order, or give one to a crystal that really has none."], "caution": "Some of these results are doubtful; see the notes after them.", "values": {"sites": {"N": {"Vzz_1e21_V_per_m2": -5.98, "asymmetry": 0.18, "isotope": "14N", "quadrupole_coupling_size_MHz": 2.95, "highest_NQR_line_MHz": 2.35}, "H1": {"Vzz_1e21_V_per_m2": 3.62, "asymmetry": 0.09, "isotope": "2H", "quadrupole_coupling_size_MHz": 0.251, "highest_NQR_line_MHz": 0.193}, "H2": {"Vzz_1e21_V_per_m2": 3.58, "asymmetry": 0.1, "isotope": "2H", "quadrupole_coupling_size_MHz": 0.247, "highest_NQR_line_MHz": 0.192}, "H3": {"Vzz_1e21_V_per_m2": 2.85, "asymmetry": 0.07, "isotope": "2H", "quadrupole_coupling_size_MHz": 0.197, "highest_NQR_line_MHz": 0.151}, "H4": {"Vzz_1e21_V_per_m2": 2.68, "asymmetry": 0.02, "isotope": "2H", "quadrupole_coupling_size_MHz": 0.185, "highest_NQR_line_MHz": 0.14}, "H5": {"Vzz_1e21_V_per_m2": 2.73, "asymmetry": 0.04, "isotope": "2H", "quadrupole_coupling_size_MHz": 0.189, "highest_NQR_line_MHz": 0.144}, "H6": {"Vzz_1e21_V_per_m2": 2.78, "asymmetry": 0.04, "isotope": "2H", "quadrupole_coupling_size_MHz": 0.192, "highest_NQR_line_MHz": 0.146}, "H7": {"Vzz_1e21_V_per_m2": 2.81, "asymmetry": 0.08, "isotope": "2H", "quadrupole_coupling_size_MHz": 0.194, "highest_NQR_line_MHz": 0.149}, "H8": {"Vzz_1e21_V_per_m2": 2.88, "asymmetry": 0.05, "isotope": "2H", "quadrupole_coupling_size_MHz": 0.199, "highest_NQR_line_MHz": 0.152}, "Cu": {"Vzz_1e21_V_per_m2": -15.2, "asymmetry": 0.09, "Vzz_axis": "at 85° to its shortest bond (to O)", "isotope": "63Cu", "quadrupole_coupling_size_MHz": 81.0, "highest_NQR_line_MHz": 40.6}, "C1": {"Vzz_1e21_V_per_m2": 3.76, "asymmetry": 0.3}, "C2": {"Vzz_1e21_V_per_m2": -0.94, "asymmetry": 0.58}, "C3": {"Vzz_1e21_V_per_m2": 3.05, "asymmetry": 0.89}, "C4": {"Vzz_1e21_V_per_m2": 2.81, "asymmetry": 0.91}, "C5": {"Vzz_1e21_V_per_m2": 3.96, "asymmetry": 0.11}, "C6": {"Vzz_1e21_V_per_m2": 2.76, "asymmetry": 0.4}, "C7": {"Vzz_1e21_V_per_m2": 3.04, "asymmetry": 0.09}, "O1": {"Vzz_1e21_V_per_m2": -12.9, "asymmetry": 0.52, "isotope": "17O", "quadrupole_coupling_size_MHz": 7.97, "highest_NQR_line_MHz": 2.28}, "O2": {"Vzz_1e21_V_per_m2": -13.1, "asymmetry": 0.91, "isotope": "17O", "quadrupole_coupling_size_MHz": 8.11, "highest_NQR_line_MHz": 2.18}, "O3": {"Vzz_1e21_V_per_m2": -10.1, "asymmetry": 0.99, "isotope": "17O", "quadrupole_coupling_size_MHz": 6.28, "highest_NQR_line_MHz": 1.66}}}, "structure": {"cell": {"a": 9, "b": 8.404, "c": 11.555, "beta": 126.73}, "sites": [["N", "4e", 0.2471, 0.0674, 0.0545], ["H", "4e", 0.0258, 0.1454, 0.2073], ["H", "4e", 0.1046, 0.5134, 0.8021], ["H", "4e", 0.1287, 0.1755, 0.8581], ["H", "4e", 0.158, 0.0288, 0.6367], ["H", "4e", 0.2901, 0.0431, 0.5697], ["H", "4e", 0.279, 0.7057, 0.3404], ["H", "4e", 0.3847, 0.5335, 0.7561], ["H", "4e", 0.4281, 0.2287, 0.4173], ["Cu", "2a", 0, 0, 0], ["C", "4e", 0.1463, 0.6787, 0.0266], ["C", "4e", 0.2535, 0.5356, 0.1242], ["C", "4e", 0.2584, 0.1508, 0.9616], ["C", "4e", 0.403, 0.0333, 0.1853], ["C", "4e", 0.4119, 0.6668, 0.3693], ["C", "4e", 0.4226, 0.5803, 0.2713], ["C", "4e", 0.4267, 0.2031, -0.0038], ["O", "4e", 0.1068, 0.6812, 0.9024], ["O", "4e", 0.1162, 0.0597, 0.2422], ["O", "4e", 0.1023, 0.7165, 0.5795]], "relaxed_in": "r²SCAN+rVV10", "starting_structure": "a measured one from the Crystallography Open Database"}, "ground_state": {"method": "r²SCAN+rVV10", "program": "dft", "energy_above_hull_meV_per_atom": 173, "magnetic_order": "antiferromagnetic", "kind_of_order_is_decided_in_this_method": false}, "notes_on_the_results": {"notes": ["Among the atoms of Cu, Vzz lies along 2 different directions.", "By Löwdin's projections, Cu's d orbitals hold 9.30 electrons, and dxy + dx²−y² − (dxz + dyz)/2 − dz² is −0.61, with z along the axis of Vzz. These counts move charge from anions to cations, so they compare only between sites with like neighbours, and to about 0.03 electron. A positive imbalance makes Vzz more positive, but uneven p orbitals, which aren't counted, often outweigh it.", "Where the asymmetry is near 1, Vzz's sign and axis say little.", "The remaining notes are on the crystal's structure and ground state.", "The magnetic order is undecided, since the lowest states are too close to rank with confidence. The spins lie 7.1 Å or more apart and hardly couple, so they would be paramagnetic at all but the lowest temperatures."]}, "run_times": {"this_property": ["r²SCAN+rVV10 single point with electric field gradients (78 atoms, 60 k-points, spin-polarised): 2.2 min on 16 vCPUs (AMD EPYC).", "r²SCAN+rVV10 single point (78 atoms, 60 k-points, spin-polarised): 3.2 min on 16 vCPUs (AMD EPYC).", "Together these used 87 vCPU-minutes."]}}